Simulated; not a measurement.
{"title": "Selective deposition: binding and first reactions of MeSO₃H [methanesulfonic acid] on methylated amorphous SiO₂ (a model of SiOCH), with 2.8 Si–CH₃ and 1.4 OH per nm²", "notation": "A star marks what is bound to the surface.", "series": [{"series": "Selective deposition: MeSO₃H [methanesulfonic acid] on each surface", "what_changes": "the surface"}, {"series": "Selective deposition: each inhibitor on methylated amorphous SiO₂ (a model of SiOCH), with 2.8 Si–CH₃ and 1.4 OH per nm²", "what_changes": "the inhibitor"}], "method": {"slab": "The slab was cut from a glass that the learned potential PET-MAD-S 1.6 quenched from the melt, and that r²SCAN+rVV10 relaxed to zero stress. Its lower part is held, and the cut bonds there are capped with H or OH. That potential chose which silanols to condense, and CH₃ then took the place of four of the six OH that were left. One OH lies in the open, and the other is sheltered, on a Si that also bears a CH₃. r²SCAN+rVV10 relaxed that, and found none of a learned potential's annealed forms lower. For this record DFT relaxed all but the 34 held atoms of the slab's 109 (Si₂₉C₄H₂₀O₅₆), in a periodic cell of 12.05 by 12.04 Å at 91° (1.45 nm²) that is 30 Å high.", "dft": "Plane-wave PAW DFT, with a cutoff of 540 eV (around which the plane waves fade out), the Γ point alone, Gaussian smearing of 0.01 eV and a dipole correction. Each gas is one molecule in a box, at the same cutoff. Structures were converged on r²SCAN+rVV10's own forces, to 0.03 eV/Å unless a doubt says otherwise, by our optimiser, in which a learned potential only chooses the next point. Each energy is then a single point with a search for lower electronic states, magnetic ones included. The values in HSE06-D3(BJ), optB88-vdW, rev-vdW-DF2 and ωB97M-V are such single points on r²SCAN+rVV10's structures, and not those methods' own minima or saddles.", "search_for_poses": "Poses of the whole molecule were proposed by the learned potential PET-MAD-S 1.6.0 and another learned potential, from 240 starts and by brief heating. DFT relaxed 6 of the lowest. The bound state is the lowest that stayed whole, of those and of the reactions' own starts, and a lower one may exist.", "search_for_reactions": "The sorts of reaction were chosen by rule, from the molecule's groups and the face's sites. Each was searched with the potential PET-MAD (PET-MAD-S 1.6, learned from r²SCAN without spin), with D3(BJ) added, from many docked starts at a few sites of each kind and from the lowest poses, by climbing from half-made bonds and by driving them. A second search with a learned potential proposed further paths. DFT followed the likeliest paths of the likeliest sorts, going by their tops and by how firmly their products are held. A product is its own path's, and a lower one may lie at another site. A saddle has a negative curvature in DFT, and was followed down on both sides. No barrier was searched for between the gas, the bound state and a path's own start. A lower path, or another reaction altogether, may exist.", "warnings": "The optimiser's points go through the program's interface for dynamics, which can warn of a trajectory's energy whenever the search jumps to an unrelated structure. A real change of electronic state at a given structure shows against its single point, and is then listed as a doubt.", "states": "All of these are r²SCAN+rVV10's, unless a key names another method. An atom's number is its place in the cell, and a bonded neighbour is any atom within about 1.3 times the sum of the covalent radii, which at a saddle can be a mere contact. Energies count from the surface before the step, with any arriving gas far away. An imaginary wavenumber is from DFT's curvature along a direction that the optimiser's model gave, so its size is a lower limit. A slab's gap and edges are those of the whole thin slab at its k-points, surface states and underside included, so they aren't the material's own. Where a molecule has no bound empty level, its LUMO is a state of its box. The dipole is the whole cell's, and is positive where its positive end is on top. Lists of vibrations hold the other atoms still, and so can give a smaller imaginary one. Positions are those of the molecule and the atoms that hold it, with the vacuum along +z."}, "known_errors": ["This method's transition states missed our check against measurements: r²SCAN+rVV10 put 18 of 19, mostly of small molecules on silicon and metals, lower against the gas than experiments do, and was off by 0.38 eV on average (76% of their mean size, or 3.7 decades in a rate at 250 °C), and rev-vdW-DF2 by 0.30 eV (59%). A second check judged r²SCAN+rVV10's mean errors by pass marks that we fixed beforehand. Its measurements are mostly of small molecules, and its desorptions mostly of weakly bound ones, near 200 K. The 55 free-energy barriers to desorption from metals were 22% off, mostly too high, which passes, but is no better than guessing one value for all (rev-vdW-DF2 was 30% off, mostly too low, and misses). Without Au and Ag r²SCAN+rVV10's error is 32%, which would miss. The 31 on bare oxides and graphite were 18% off, which passes (rev-vdW-DF2 was 29% off, and misses). The 20 prefactors of desorption were 1.5 decades off, mostly too high, which only just passes, but is no better than guessing one value for all. The 16 free-energy barriers to a first reaction on metals were 26% off, mostly too low, which misses (rev-vdW-DF2 was 26% off, mostly too low, and misses). The 14 free-energy barriers to a layer's decomposition on metals were 51% off, mostly too high, which misses, and is no better than guessing one value for all (rev-vdW-DF2 was 50% off, and misses). The worst was four times too high, in a perfect layer that left its fragments no free site, and 3 more layers gave no value. The 10 chances that a precursor reacts at a collision were 4.2 decades off, too high in 8, which misses, and is no better than guessing one value for all (rev-vdW-DF2 was 4.0 decades off, too high in 8, and misses). About half of those references are our estimates from the dose that saturates a face, whereas the calculation is for its best site. The 12 chances that H₂ or CH₄ reacts at a collision with a metal were 1.6 decades off, too high in 12, which passes (rev-vdW-DF2 was 1.0 decades off, too high in 10, and passes). The 43 full layers' densities were 27% off, which misses. On metals the outcome was right for 42 of 43 molecules that react on heating, and 18 of 27 that leave whole, which misses. Another 5 of its slowest cases hadn't ended. No rate was checked for a precursor of Mo, Ru or Hf, on a native oxide, or for any precursor on a layer.", "In r²SCAN+rVV10, 39 bound states moved by 0.02 eV on average (1% of the binding), and by 0.2 eV at most. The tops of 34 fastest reactions moved by 0.11 eV (11% of the barrier): four were lower by 0.1 to 0.5 eV, and three were higher, the worst by 0.8 and 1.2 eV. Once a slower reaction's top fell by 0.5 eV, which made it the fastest. Both searches share their potentials and their rules for sites, so they can miss the same path.", "Outside the rates, energies are electronic ones, extrapolated to no smearing, with no zero-point, thermal or entropy terms and no spin–orbit coupling. They hold for this slab and coverage, and the slab's size wasn't varied for this case.", "The face is one ideal slab, without steps, defects or impurities other than any that its description names, and it carries one such molecule in each cell.", "These are calculated steps on ideal slabs, and no forecast of whether or where a film grows, even where the methods agree. A rule that we built on such steps called 22 of 50 published cases of selective deposition rightly (44%), where always saying “no selectivity” gets 25.", "The SiOCH slab may not be in its lowest form. "], "doubts": ["This is one patch of 1.5 nm² of one glass, whose sites differ from each other and from other patches'. It has strained small rings, and hollows about 5 Å deep. Its methyls are all on top, where a real low-k film also has them inside, and often pores."], "binding": {"value": {"quantity": "adsorption energy, which is negative where it binds. With its sign turned it's the barrier to desorption, if none lies in the way of adsorption", "eV": {"r²SCAN+rVV10": -0.98, "HSE06-D3(BJ)": -1.06, "optB88-vdW": -1.1, "rev-vdW-DF2": -0.91, "ωB97M-V": -1.0}, "agreement": "The slab's 5 methods with dispersion agree on the sign, and span 0.19 eV, or 19% of r²SCAN+rVV10's value."}, "relaxed_poses_above_the_lowest_in_r²SCAN+rVV10_eV": "0.00, 0.00, 0.06, 0.14, 0.14, 0.14. These are the relaxations' own energies, before any search for a lower magnetic state.", "held_by": "1 hydrogen bond between its O and the face's H and 1 hydrogen bond between its H and the face's O", "shortest_distances_Å": {"its O to the face's H": 1.79, "its H to the face's O": 1.86}, "states": {"the surface alone": {"bonded_neighbours_Å": {"O76": "Si67 1.60, Si69 1.62", "H107": "O106 0.96"}, "bader_charges_e": {"O76": -1.67, "H107": 0.61}, "gap_eV": {"r²SCAN+rVV10": 6.29, "HSE06-D3(BJ)": 7.33}, "band_edges_from_the_vacuum_eV": {"r²SCAN+rVV10": {"highest_filled": -7.73, "lowest_empty": -1.43}, "HSE06-D3(BJ)": {"highest_filled": -8.57, "lowest_empty": -1.24}}, "dipole_e_Å": -0.13}, "the free molecule": {"bonded_neighbours_Å": {"S111": "O112 1.42, O113 1.43, O114 1.61, C110 1.77", "O113": "S111 1.43", "H118": "O114 0.97"}, "bader_charges_e": {"S111": 3.29, "O113": -1.38, "H118": 0.62}, "homo_lumo_gap_eV": {"r²SCAN+rVV10": 7.47, "HSE06-D3(BJ)": 8.05}}, "the bound molecule": {"bonded_neighbours_Å": {"O76": "Si67 1.62, Si69 1.64", "H107": "O106 0.97", "S111": "O112 1.42, O113 1.45, O114 1.57, C110 1.76", "O113": "S111 1.45", "H118": "O114 0.98"}, "bader_charges_e": {"O76": -1.67, "H107": 0.65, "S111": 3.31, "O113": -1.4, "H118": 0.65, "sum over the atoms from the gas": -0.01}, "gap_eV": {"r²SCAN+rVV10": 6.25, "HSE06-D3(BJ)": 7.32}, "dipole_e_Å": -0.59}}, "vibrations": {"method": "r²SCAN+rVV10, harmonic, with imaginary wavenumbers written as negative", "moving_atoms": "CH5O4S", "zero_point_energy_less_the_reactants_eV": 0.05, "wavenumbers_per_cm": [3471, 3401, 3165, 3157, 3052, 1446, 1436, 1385, 1338, 1231, 1171, 980, 972, 949, 928, 870, 750, 625, 607, 574, 523, 490, 471, 346, 329, 318, 250, 134, 106, 82, 63, 54, 20]}, "positions_Å": "Si67 3.35 10.28 13.95; Si69 5.96 11.28 14.41; O76 4.49 10.81 14.97; O106 -1.17 12.94 15.93; H107 -0.20 12.87 15.94; C110 3.32 14.70 15.09; S111 2.50 13.68 16.28; O112 2.04 14.49 17.36; O113 1.55 12.85 15.57; O114 3.65 12.77 16.85; H115 4.07 15.29 15.62; H116 2.56 15.34 14.65; H117 3.78 14.07 14.34; H118 3.91 12.08 16.20"}, "reactions": [{"sort": "condensation of its O–H with the face's O–H group", "equation": "OH* + MeSO₃H → O₃SMe* + H₂O", "reacting_bonds": {"where_the_path's_search_began": "in place of an OH bonded to one Si, with the acid's other oxygen binding", "bonds_to_form": ["H118–O106", "Si71–O112"], "bonds_to_break": ["O114–H118", "Si71–O106"]}, "outcome": "One saddle was found on the path.", "doubts": ["Some of these results are doubtful; see the notes after them."], "clusters": "A value “on a cluster” is the slab's in ωB97M-V, plus the named method's less ωB97M-V's on CH8O7SSi, which is cut from each structure around the reacting atoms, with H on its 3 cut bonds. A gas is its own cluster. Those runs are the DFT code's, all-electron and scalar-relativistic, with the functionals in x2c-TZVPPall with added diffuse functions, and with no counterpoise correction. CCSD(T) is on restricted Hartree–Fock orbitals, with a frozen core and frozen natural orbitals, in x2c-TZVPPall, and MP2 adds the step to x2c-QZVPPall with diffuse functions, without extrapolating. Whatever the cluster leaves out, such as most of a molecule's binding by dispersion, stays the hybrid's. As a test of the cut, the change from r²SCAN+rVV10 to ωB97M-V in the reaction energy differs by 0.05 eV between cluster and slab, or 19% of that value.", "values": [{"quantity": "barrier, from the bound molecule to the highest saddle", "eV": {"r²SCAN+rVV10": 0.91, "HSE06-D3(BJ)": 1.03, "optB88-vdW": 0.99, "rev-vdW-DF2": 0.96, "ωB97M-V": 0.91}, "agreement": "The slab's 5 methods with dispersion span 0.12 eV, or 13% of r²SCAN+rVV10's value."}, {"quantity": "energy of the highest saddle, from the reactants apart", "eV": {"r²SCAN+rVV10": -0.06, "CCSD(T) on a cluster": -0.03, "HSE06-D3(BJ)": -0.03, "optB88-vdW": -0.11, "rev-vdW-DF2": 0.05, "ωB97M-V": -0.09}, "agreement": "The slab's 5 methods with dispersion disagree on the sign, and span 0.16 eV, about a value near zero."}, {"quantity": "reaction energy with all the products on the surface, from the reactants apart", "eV": {"r²SCAN+rVV10": -0.64, "CCSD(T) on a cluster": -0.71, "HSE06-D3(BJ)": -0.71, "optB88-vdW": -0.76, "rev-vdW-DF2": -0.56, "ωB97M-V": -0.69}, "agreement": "The slab's 5 methods with dispersion agree on the sign, and span 0.20 eV, or 31% of r²SCAN+rVV10's value."}, {"quantity": "reaction energy with the by-product in the gas, from the reactants apart", "eV": {"r²SCAN+rVV10": -0.25, "CCSD(T) on a cluster": -0.33, "HSE06-D3(BJ)": -0.32, "optB88-vdW": -0.31, "rev-vdW-DF2": -0.19, "ωB97M-V": -0.31}, "agreement": "The slab's 5 methods with dispersion agree on the sign, and span 0.13 eV, or 52% of r²SCAN+rVV10's value."}, {"quantity": "desorption energy of the by-product, which includes the surface's relaxation afterwards, with no barrier searched for", "eV": {"r²SCAN+rVV10": 0.39, "CCSD(T) on a cluster": 0.37, "HSE06-D3(BJ)": 0.4, "optB88-vdW": 0.45, "rev-vdW-DF2": 0.38, "ωB97M-V": 0.37}, "agreement": "The slab's 5 methods with dispersion agree on the sign, and span 0.08 eV, or 21% of r²SCAN+rVV10's value."}], "notes": ["Where two minima follow each other on the path, the saddle between them wasn't located. They can differ in conformation or in bonding."], "states": [{"state": "the path's start", "is": "a minimum", "energy_eV": -0.72, "lengths_Å": {"H118–O106": 1.75, "Si71–O112": 3.63, "O114–H118": 0.99, "Si71–O106": 1.63}, "bonded_neighbours_Å": {"Si71": "O78 1.61, O65 1.61, O106 1.63, O66 1.64", "O106": "H107 0.98, Si71 1.63", "O112": "S111 1.45", "O114": "H118 0.99, S111 1.58", "H118": "O114 0.99"}, "bader_charges_e": {"Si71": 3.35, "O106": -1.47, "O112": -1.4, "O114": -1.29, "H118": 0.65, "sum over the atoms from the gas": -0.02}, "gap_eV": {"r²SCAN+rVV10": 6.2, "HSE06-D3(BJ)": 7.29}, "dipole_e_Å": -0.63}, {"state": "intermediate 1", "is": "a minimum", "energy_eV": -0.25, "lengths_Å": {"H118–O106": 1.06, "Si71–O112": 1.83, "O114–H118": 1.41, "Si71–O106": 1.81}}, {"state": "the saddle", "is": "a saddle", "energy_eV": -0.06, "lengths_Å": {"H118–O106": 0.97, "Si71–O112": 1.69, "O114–H118": 1.83, "Si71–O106": 2.32}, "angles_deg": {"O114–H118–O106": 135, "Si71–O106–H118": 113, "O106–Si71–O112": 75}, "imaginary_wavenumber_per_cm": 135, "bonded_neighbours_Å": {"Si71": "O78 1.63, O65 1.64, O66 1.64, O112 1.69", "O106": "H107 0.96, H118 0.97", "O112": "S111 1.57, Si71 1.69", "O114": "S111 1.45", "H118": "O106 0.97"}, "bader_charges_e": {"Si71": 3.35, "O106": -1.23, "O112": -1.5, "O114": -1.39, "H118": 0.64}, "gap_eV": {"r²SCAN+rVV10": 6.12, "HSE06-D3(BJ)": 7.2}, "dipole_e_Å": -0.44}, {"state": "the path's end", "is": "a minimum", "energy_eV": -0.64, "lengths_Å": {"H118–O106": 0.96, "Si71–O112": 1.66, "O114–H118": 2.26, "Si71–O106": 5.75}, "bonded_neighbours_Å": {"Si71": "O78 1.60, O65 1.61, O66 1.63, O112 1.66", "O106": "H107 0.96, H118 0.96", "O112": "S111 1.58, Si71 1.66", "O114": "S111 1.44", "H118": "O106 0.96"}, "bader_charges_e": {"Si71": 3.36, "O106": -1.17, "O112": -1.51, "O114": -1.4, "H118": 0.59}, "gap_eV": {"r²SCAN+rVV10": 5.4, "HSE06-D3(BJ)": 6.61}, "dipole_e_Å": -0.24}, {"state": "the surface after the step", "is": "a minimum", "lengths_Å": {"Si71–O112": 1.66}, "bonded_neighbours_Å": {"Si71": "O78 1.60, O65 1.61, O66 1.63, O112 1.66", "O112": "S111 1.59, Si71 1.66", "O114": "S111 1.43"}, "bader_charges_e": {"Si71": 3.35, "O112": -1.51, "O114": -1.39}, "gap_eV": {"r²SCAN+rVV10": 6.39, "HSE06-D3(BJ)": 7.42}, "band_edges_from_the_vacuum_eV": {"r²SCAN+rVV10": {"highest_filled": -7.74, "lowest_empty": -1.34}, "HSE06-D3(BJ)": {"highest_filled": -8.57, "lowest_empty": -1.14}}, "dipole_e_Å": -0.09}, {"state": "the leaving gas", "is": "a molecule of H₂O", "lengths_Å": {"H118–O106": 0.96}, "bonded_neighbours_Å": {"O106": "H118 0.96, H107 0.96", "H118": "O106 0.96"}, "bader_charges_e": {"O106": -1.13, "H118": 0.57}, "homo_lumo_gap_eV": {"r²SCAN+rVV10": 7.22, "HSE06-D3(BJ)": 7.97}}], "vibrations_at_its_top": {"method": "r²SCAN+rVV10, harmonic, with imaginary wavenumbers written as negative", "moving_atoms": "CH5O5SSi", "zero_point_energy_less_the_reactants_eV": 0.06, "wavenumbers_per_cm": [3795, 3576, 3174, 3159, 3056, 1589, 1442, 1441, 1374, 1340, 1169, 1063, 982, 978, 922, 802, 718, 679, 628, 568, 549, 514, 484, 478, 448, 371, 362, 342, 300, 283, 271, 237, 185, 154, 124, 76, 56, 47, -120]}, "positions_Å": {"the saddle": "O65 10.72 1.80 13.45; O66 10.65 -0.82 13.92; Si71 10.35 0.66 14.57; O78 8.77 1.03 14.72; O106 12.55 1.25 14.98; H107 13.09 1.61 14.26; C110 10.37 -2.00 17.16; S111 11.40 -0.57 17.11; O112 10.55 0.43 16.23; O113 11.49 0.00 18.41; O114 12.62 -0.93 16.41; H115 10.24 -2.39 16.15; H116 9.43 -1.73 17.62; H117 10.91 -2.73 17.77; H118 13.05 0.56 15.44", "the surface after the step": "O65 10.76 1.81 13.43; O66 10.61 -0.80 13.92; Si71 10.25 0.69 14.47; O78 8.71 0.99 14.78; C110 12.29 -1.00 17.10; S111 12.47 0.59 16.36; O112 10.97 0.90 15.95; O113 12.83 1.54 17.35; O114 13.23 0.46 15.16; H115 11.85 -1.69 16.38; H116 11.67 -0.90 17.99; H117 13.29 -1.34 17.37"}, "notes_on_the_results": {"doubts": ["O114–H118 parted between the path's start and intermediate 1, where no saddle was located, so the saddles given are those of other parts of the step.", "Intermediate 1 lies 0.47 eV above the path's start. No path up to it was converged, so a higher saddle may lie there.", "Another proposed path, which might be lower, came to nothing in DFT. The path has a hump, beyond which no minimum was found."]}}, {"sort": "scission of its O–H bond", "equation": "MeSO₃H → O₃SMe* + H*, by O–H scission, opening one of the face's Si–O bonds", "reacting_bonds": {"where_the_path's_search_began": "with the molecule's H brought to an O atom bonded to two Si, and its O to a Si atom bonded to four O, across the bond between those", "bonds_to_form": ["H118–O80", "O113–Si75"], "bonds_to_break": ["O114–H118", "O80–Si75"]}, "outcome": "One saddle was found on the path.", "values": [{"quantity": "barrier, from the bound molecule to the highest saddle", "eV": {"r²SCAN+rVV10": 1.46, "HSE06-D3(BJ)": 1.54, "optB88-vdW": 1.54, "rev-vdW-DF2": 1.48, "ωB97M-V": 1.47}, "agreement": "The slab's 5 methods with dispersion span 0.08 eV, or 5% of r²SCAN+rVV10's value."}, {"quantity": "energy of the highest saddle, from the reactants apart", "eV": {"r²SCAN+rVV10": 0.49, "HSE06-D3(BJ)": 0.47, "optB88-vdW": 0.44, "rev-vdW-DF2": 0.56, "ωB97M-V": 0.46}, "agreement": "The slab's 5 methods with dispersion agree on the sign, and span 0.12 eV, or 24% of r²SCAN+rVV10's value."}, {"quantity": "reaction energy with all the products on the surface, from the reactants apart", "eV": {"r²SCAN+rVV10": 0.35, "HSE06-D3(BJ)": 0.33, "optB88-vdW": 0.31, "rev-vdW-DF2": 0.44, "ωB97M-V": 0.33}, "agreement": "The slab's 5 methods with dispersion agree on the sign, and span 0.13 eV, or 37% of r²SCAN+rVV10's value."}], "states": [{"state": "the saddle", "is": "a saddle", "energy_eV": 0.49, "lengths_Å": {"H118–O80": 0.97, "O113–Si75": 1.69, "O114–H118": 1.88, "O80–Si75": 2.62}, "angles_deg": {"O114–H118–O80": 148, "Si75–O80–H118": 109, "O80–Si75–O113": 67}, "imaginary_wavenumber_per_cm": 76, "bonded_neighbours_Å": {"Si75": "O73 1.60, O64 1.61, O89 1.64, O113 1.69", "O80": "H118 0.97, Si79 1.63", "O113": "S111 1.54, Si75 1.69", "O114": "S111 1.44", "H118": "O80 0.97"}, "bader_charges_e": {"Si75": 3.34, "O80": -1.48, "O113": -1.52, "O114": -1.39, "H118": 0.64, "sum over the atoms from the gas": -0.2}, "gap_eV": {"r²SCAN+rVV10": 5.99, "HSE06-D3(BJ)": 6.97}, "dipole_e_Å": -0.18}, {"state": "the path's end", "is": "a minimum", "energy_eV": 0.35, "lengths_Å": {"H118–O80": 0.96, "O113–Si75": 1.67, "O114–H118": 2.9, "O80–Si75": 3.12}, "bonded_neighbours_Å": {"Si75": "O73 1.58, O64 1.61, O89 1.63, O113 1.67", "O80": "H118 0.96, Si79 1.62", "O113": "S111 1.58, Si75 1.67", "O114": "S111 1.43", "H118": "O80 0.96"}, "bader_charges_e": {"Si75": 3.35, "O80": -1.46, "O113": -1.51, "O114": -1.37, "H118": 0.62, "sum over the atoms from the gas": -0.22}, "gap_eV": {"r²SCAN+rVV10": 5.95, "HSE06-D3(BJ)": 6.94}, "dipole_e_Å": -0.27}]}], "rates": {"about": "Rates are by transition-state theory, from each named method's energies on r²SCAN+rVV10's structures, with a value for each temperature. The spread is the range of the methods' logarithms. rev-vdW-DF2 and optB88-vdW are close kin, so their agreement shows little. Gases are ideal, with their translation, rigid rotation, symmetry number and spin. Calculated vibrations are r²SCAN+rVV10's harmonic ones, of the whole molecule and of the surface's light atoms that it engages. A small imaginary one counts as real, and any under 50 cm⁻¹ is raised to that. Estimated vibrations come from a rule of ours, which turns a gas's rigid motions into soft vibrations and is fitted to calculated ones, so their prefactors are only typical ones. On 919 calculated states, most of them outside that fit, it misses the free energy's thermal part by 12% on average (about 13-fold in a rate at 280 °C), and by far more with bulky ligands, so it's shifted to match a like calculated state where there is one. Every site is taken to cover 0.2 nm², to match the calculated one, to ignore its neighbours and to trap each molecule that strikes it while it's empty. Desorption follows from that by detailed balance. “At once” marks a constant over kT/h, about 10¹³ s⁻¹, where this theory fails and no spread is given. A reaction's rate is how fast an unreacted site is converted for good, if that were its only reaction. A product can fall back until its by-product leaves, or until a further step uses it up, which is assumed to take a second. Only the time that a site spends unreacted is counted, so a rate can exceed that step's. The rate includes the wait for a molecule, so it can't exceed the collisions, and methods that all reach that limit may still differ on the barrier. Tunnelling, other conformers and a weakly bound molecule's free gliding are left out, so the spread isn't the whole error. These are single steps on an ideal face, and not rates of growth.", "celsius": [150, 250, 350, 450], "gas_pressure_Pa": 10, "log10_collisions_with_a_site_per_second": [4.4, 4.4, 4.3, 4.3], "the_whole_molecule": {"vibrations": "calculated", "entropy_of_adsorption_J_per_mol_K_at_250_C_and_1_bar": -183, "desorption": {"log10_prefactor_per_second_at_250_C": 17.7, "arrhenius_activation_energy_eV_at_250_C": {"r²SCAN+rVV10": 0.88, "rev-vdW-DF2": 0.81, "optB88-vdW": 1.0, "HSE06-D3(BJ)": 0.96, "ωB97M-V": 0.9}, "log10_rate_constant_per_second": {"r²SCAN+rVV10": [7.2, 9.3, 10.6, 11.6], "rev-vdW-DF2": [8.0, 9.9, 11.1, 12.0], "optB88-vdW": [5.8, 8.1, 9.6, 10.7], "HSE06-D3(BJ)": [6.3, 8.5, 9.9, 11.0], "ωB97M-V": [7.0, 9.0, 10.4, 11.4], "spread": [2.2, 1.8, 1.5, 1.3]}}, "log10_share_of_sites_taken_if_it_did_not_react": {"r²SCAN+rVV10": [-2.8, -4.9, -6.3, -7.3], "rev-vdW-DF2": [-3.6, -5.5, -6.8, -7.7], "optB88-vdW": [-1.4, -3.7, -5.3, -6.4], "HSE06-D3(BJ)": [-1.8, -4.1, -5.6, -6.7], "ωB97M-V": [-2.6, -4.7, -6.1, -7.1], "spread": [2.2, 1.8, 1.5, 1.3]}}, "reactions": [{"equation": "OH* + MeSO₃H → O₃SMe* + H₂O", "vibrations": "calculated", "over_its_transition_state_from_the_bound_molecule": {"log10_prefactor_per_second_at_250_C": 12.3, "arrhenius_activation_energy_eV_at_250_C": {"r²SCAN+rVV10": 0.93, "rev-vdW-DF2": 0.98, "optB88-vdW": 1.0, "HSE06-D3(BJ)": 1.05, "ωB97M-V": 0.93}, "log10_rate_constant_per_second": {"r²SCAN+rVV10": [1.2, 3.3, 4.8, 5.8], "rev-vdW-DF2": [0.7, 2.9, 4.4, 5.5], "optB88-vdW": [0.3, 2.6, 4.2, 5.3], "HSE06-D3(BJ)": [-0.2, 2.2, 3.8, 5.0], "ωB97M-V": [1.3, 3.4, 4.8, 5.8], "spread": [1.5, 1.2, 1.0, 0.8]}}, "log10_reverse_rate_constant_per_second": {"r²SCAN+rVV10": [3.5, 4.8, 5.7, 6.4], "rev-vdW-DF2": [3.1, 4.5, 5.4, 6.1], "optB88-vdW": [2.7, 4.2, 5.2, 5.9], "HSE06-D3(BJ)": [2.3, 3.8, 4.9, 5.6], "ωB97M-V": [3.3, 4.7, 5.6, 6.2], "spread": [1.2, 1.0, 0.8, 0.8]}, "desorption_of_its_by_product": {"log10_prefactor_per_second_at_250_C": 14.2, "arrhenius_activation_energy_eV_at_250_C": {"r²SCAN+rVV10": 0.28, "rev-vdW-DF2": 0.26, "optB88-vdW": 0.33, "HSE06-D3(BJ)": 0.28, "ωB97M-V": 0.26}, "log10_rate_constant_per_second": {"r²SCAN+rVV10": [10.9, 11.6, 12.0, 12.3], "rev-vdW-DF2": [11.1, 11.7, 12.1, 12.4], "optB88-vdW": [10.3, 11.1, 11.6, 11.9], "HSE06-D3(BJ)": [10.9, 11.5, 12.0, 12.2], "ωB97M-V": [11.1, 11.7, 12.1, 12.4], "spread": [0.8, 0.6, 0.5, 0.5]}}, "log10_chance_that_a_colliding_molecule_reacts_before_it_leaves": {"r²SCAN+rVV10": [-6.1, -6.0, -5.9, -5.8], "rev-vdW-DF2": [-7.4, -7.0, -6.8, -6.5], "optB88-vdW": [-5.5, -5.5, -5.5, -5.4], "HSE06-D3(BJ)": [-6.4, -6.3, -6.1, -6.0], "ωB97M-V": [-5.7, -5.7, -5.6, -5.6], "spread": [1.9, 1.5, 1.3, 1.1]}, "log10_rate_per_site_per_second_if_it_were_the_only_reaction": {"r²SCAN+rVV10": [-1.6, -1.6, -1.5, -1.5], "rev-vdW-DF2": [-3.0, -2.7, -2.4, -2.2], "optB88-vdW": [-1.1, -1.1, -1.1, -1.1], "HSE06-D3(BJ)": [-2.0, -1.9, -1.8, -1.7], "ωB97M-V": [-1.3, -1.3, -1.3, -1.3], "spread": [1.9, 1.6, 1.3, 1.1]}}, {"equation": "MeSO₃H → O₃SMe* + H*, by O–H scission, opening one of the face's Si–O bonds", "note": "By r²SCAN+rVV10 at 150 °C its product mostly falls back, so its rate rests on the assumed further step, and would be higher if that is quicker.", "vibrations": "calculated and estimated", "over_its_transition_state_from_the_bound_molecule": {"log10_prefactor_per_second_at_250_C": 12.3, "log10_rate_constant_per_second": {"r²SCAN+rVV10": [-5.4, -2.0, 0.3, 2.0], "rev-vdW-DF2": [-5.5, -2.1, 0.2, 1.9], "optB88-vdW": [-6.2, -2.7, -0.3, 1.5], "HSE06-D3(BJ)": [-6.2, -2.7, -0.3, 1.5], "ωB97M-V": [-5.4, -2.0, 0.3, 2.0], "spread": [0.8, 0.7, 0.6, 0.5]}}, "log10_rate_per_site_per_second_if_it_were_the_only_reaction": {"r²SCAN+rVV10": [-19.2, -18.3, -17.7, -17.2], "rev-vdW-DF2": [-20.3, -19.2, -18.4, -17.8], "optB88-vdW": [-18.7, -17.9, -17.3, -16.9], "HSE06-D3(BJ)": [-18.9, -18.1, -17.5, -17.0], "ωB97M-V": [-19.0, -18.1, -17.5, -17.1], "spread": [1.6, 1.3, 1.1, 0.9]}}]}, "run_times": ["placing of the adsorbate's starts, by geometry alone: 4 s on 4 vCPUs (Intel Xeon).", "relaxations with a learned potential, and not DFT, 2 runs (118 atoms): 2 to 42 s each on one shared H100.", "anneals by molecular dynamics, and relaxations with a learned potential, and not DFT, 3 runs (115 to 118 atoms): 50 to 76 s each on one shared H100.", "search for poses with the learned potential PET-MAD-S 1.6.0 and D3 (118 atoms): 1,166 s on 16 vCPUs (Intel Xeon).", "r²SCAN+rVV10 relaxation, with the learned potential PET-MAD choosing the steps, 12 runs (109 to 118 atoms): 37 to 151 s each on 16 vCPUs (AMD EPYC, Intel Xeon).", "r²SCAN+rVV10 single point, with a search for lower electronic states, 14 runs (109 to 118 atoms): 43 to 103 s each on 16 vCPUs (AMD EPYC, Intel Xeon).", "r²SCAN+rVV10 relaxation of a molecule in the DFT code, with the learned potential PET-MAD choosing the steps, 2 runs (3 to 9 atoms): 17 to 20 s each on 8 vCPUs (AMD EPYC).", "r²SCAN+rVV10 single point of a molecule in the DFT code, with a search for lower electronic states, 2 runs (3 to 9 atoms): 21 to 31 s each on 8 vCPUs (AMD EPYC).", "search for the step's paths with the learned potential PET-MAD and D3(BJ), 2 runs (118 atoms): 3,179 to 6,892 s each on 16 vCPUs (AMD EPYC, Intel Xeon).", "first guesses at the step's saddles with the learned potential PET-MAD and D3(BJ), 2 runs (118 atoms): 309 to 534 s each on 16 vCPUs (AMD EPYC, Intel Xeon).", "searches for saddles and their ends with a learned potential, and not DFT, 6 runs (118 atoms): 25 to 377 s each on one shared H100.", "turning groups about their bonds, with no energies, 2 runs: 4 s each on 4 vCPUs (AMD EPYC).", "checks of the proposed structures with the learned potential PET-MAD and D3(BJ), 2 runs (118 atoms): 362 to 385 s each on 8 vCPUs (AMD EPYC).", "r²SCAN+rVV10 search for saddles and their ends in the DFT code, with the learned potential PET-MAD choosing the steps, 2 runs (118 atoms): 2,406 to 3,004 s each on 16 vCPUs (AMD EPYC).", "rev-vdW-DF2 single point of a molecule in the DFT code, with a search for lower electronic states, 2 runs (3 to 9 atoms): 13 to 22 s each on 8 vCPUs (AMD EPYC).", "optB88-vdW single point of a molecule in the DFT code, with a search for lower electronic states, 2 runs (3 to 9 atoms): 14 to 17 s each on 8 vCPUs (AMD EPYC).", "HSE06-D3(BJ) single point of a molecule in the DFT code, with a search for lower electronic states, 2 runs (3 to 9 atoms): 16 to 26 s each on 8 vCPUs (AMD EPYC).", "ωB97M-V single point of a molecule in the DFT code, with a search for lower electronic states, 2 runs (3 to 9 atoms): 41 to 60 s each on 8 vCPUs (AMD EPYC).", "rev-vdW-DF2 single point, with a search for lower electronic states, 2 runs (109 to 118 atoms): 36 to 81 s each on 16 vCPUs (AMD EPYC).", "optB88-vdW single point, with a search for lower electronic states, 2 runs (109 to 118 atoms): 33 to 61 s each on 16 vCPUs (AMD EPYC).", "HSE06-D3(BJ) single point, with a search for lower electronic states, 2 runs (109 to 118 atoms): 15 to 20 s each on one H200.", "ωB97M-V single point, with a search for lower electronic states, 2 runs (109 to 118 atoms): 31 to 35 s each on one H200.", "rev-vdW-DF2 single points on 4 structures in the DFT code, with a search for lower electronic states (118 atoms): 168 s on 16 vCPUs (AMD EPYC).", "optB88-vdW single points on 4 structures in the DFT code, with a search for lower electronic states (118 atoms): 264 s on 16 vCPUs (AMD EPYC).", "HSE06-D3(BJ) single points on 4 structures in the DFT code, with a search for lower electronic states (118 atoms): 57 s on one H200.", "ωB97M-V single points on 4 structures in the DFT code, with a search for lower electronic states (118 atoms): 119 s on one H200.", "rev-vdW-DF2 single points on 3 structures in the DFT code, with a search for lower electronic states (118 atoms): 120 s on 16 vCPUs (AMD EPYC).", "optB88-vdW single points on 3 structures in the DFT code, with a search for lower electronic states (118 atoms): 150 s on 16 vCPUs (AMD EPYC).", "HSE06-D3(BJ) single points on 3 structures in the DFT code, with a search for lower electronic states (118 atoms): 38 s on one H200.", "ωB97M-V single points on 3 structures in the DFT code, with a search for lower electronic states (118 atoms): 91 s on one H100.", "r²SCAN+rVV10 force constants by finite differences in the DFT code, 7 runs (109 to 118 atoms): 147 to 970 s each on 16 vCPUs (AMD EPYC).", "r²SCAN+rVV10 force constants by finite differences in the DFT code, 2 runs (3 to 9 atoms): 71 to 201 s each on 8 vCPUs (AMD EPYC).", "single points of a molecule or a capped cluster in HSE06-D3(BJ), ωB97M-V, r²SCAN+rVV10, in a triple-zeta basis, in the DFT code, 7 runs (3 to 18 atoms): 6 to 18 s each on 8 vCPUs (AMD EPYC, Intel Xeon).", "CCSD(T) of a molecule or a capped cluster in a triple-zeta basis, with MP2 in a quadruple-zeta one, in the DFT code, 3 runs (3 to 9 atoms): 7 to 22 s each on 8 vCPUs (AMD EPYC).", "CCSD(T) of a molecule or a capped cluster in a triple-zeta basis, with MP2 in a quadruple-zeta one, in the DFT code, 3 runs (18 atoms): 49 to 55 s each on 32 vCPUs (AMD EPYC, Intel Xeon).", "CCSD(T) of a molecule or a capped cluster in a triple-zeta basis, with MP2 in a quadruple-zeta one, in the DFT code (15 atoms): 54 s on 16 vCPUs (Intel Xeon)."]}